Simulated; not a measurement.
{"what": "Modifying a surface, as before an etch: N replaced by 3 F, on a rearranged form of amorphous Si₃N₄ with F and NH", "coverage": "1 exchange in the cell, which is 0.9 per nm²", "series": "The coverage changes, through 1, 2, 3, 4 and 6 in the cell.", "method": "Plane-wave PAW DFT in our DFT code, with a smooth cutoff centred on 570 eV, a Γ-centred 2×2 mesh, a dipole correction, and Gaussian smearing of 0.02 eV, extrapolated to zero. Slabs and gases were relaxed in r²SCAN+rVV10. RPBE, rev-vdW-DF2 and HSE06 are single points on the r²SCAN+rVV10 structures and lattice, and of those only rev-vdW-DF2 has dispersion. The cell keeps the untreated lattice, so a modified layer can be strained. Energies have no zero-point, thermal or spin–orbit terms, and none is a barrier. Each slab's energy had a search for lower electronic states, spin-polarised ones included (a lighter one in HSE06). Each gas is the lowest of a few shapes, in each functional's own lowest spin, which needn't be the measured ground state.", "starting_surface": "F₅H₁₈N₄₁Si₃₁, over 116.4 Å². The slab was cut from a glass that learned NEP potentials quenched from the melt, and that r²SCAN+rVV10 relaxed to zero stress. Its lower part is held, and the cut bonds there are capped with H. The learned PET-MAD-S 1.6 annealed both the glass and the slab's top, and r²SCAN+rVV10 then chose among several forms. This is one patch of 1.2 nm² of one glass, whose sites differ from each other and from other patches'. Its top has tetrahedra that share an edge, which may be unusually reactive. All that, and any count in its name, describes the surface as it was first made. A further search with nothing added, on learned potentials and then in DFT, found a rearranged form, which is the start here. Its energy against the first, in eV a cell, is -1.71 in r²SCAN+rVV10, -2.03 in RPBE and -1.61 in rev-vdW-DF2. Back bonds broken: 8 Si–N. New ones: 8 Si–N. Pairs of tetrahedra that share an edge, which may be unusually reactive: 7, against 5 at first. Some H has gone into the slab, down to 1.8 Å under the first form's top cation. Atoms other than H, N, O, S and halogens that lie over 1.2 Å from the first places that they best match: 5 Si (up to 2.2 Å; 1 lifted, by up to 1.9). A real surface needn't have this form.", "search": "Basin hopping with short anneals, on the learned potentials PET-MAD-XS and PET-MAD-S (1.6), which have no spin, tried 4,164 structures, with the added atoms on the surface, in its bonds and beneath it. The lowest from a search that began on the surface as it was first made was a start and a candidate too. The lowest structures at a neighbouring coverage (after a further search) were also tried here, first on a learned potential. The surface's own atoms could move, but none was added or lost beyond the exchange, which fixes only the net composition. A structure didn't count if a molecule had come off, if two like added atoms had bonded, if one lay among the held atoms, or if it stood over 6 Å above the starting top. DFT calculated 9 of them and relaxed 3, with PET-MAD-S choosing the optimiser's steps. The lowest in this cell needn't be the real surface's form, nor one that it can reach.", "known_errors": "This surface's values haven't been checked against measurements. On elemental metals, r²SCAN+rVV10 overbound 14 measured adatoms by a mean 12% of their bonds (0.41 eV), and RPBE erred by 5%. Against nine measured enthalpies of reactions among main-group gases, the bare electronic energies were off by a mean 2% (0.16 eV) in r²SCAN+rVV10, 8% in RPBE, 5% in rev-vdW-DF2 and 2% in HSE06. Against four of tungsten's fluorides, which also lack spin–orbit coupling, r²SCAN+rVV10 overbound by a mean 7% (0.9 eV). Removal energies haven't been checked against measurements, and aren't etch rates. They can jump by several eV between coverages, with how well the hole heals. Of about 1,600 whose remaining atoms another calculation also reached, a fifth were over 10% lower with the rest in its lowest known form. RPBE's removal energies can be far below the others'. In one test each on Si, TiN and HfO₂, relaxing the slabs in RPBE at its own volume raised them by 1, 5 and 19% (up to 0.65 eV), which closed under a fifth of that difference. A second search, twice as hard and from another seed, ended over 0.05 eV a cell above or below the first in 3 of 78 plain overlayers, and in 33 of 76 rebuilt layers. Those 33 differed by a median 3% of the mean reaction energy (0.04 eV), and four by over 10%. On the same structures and one k-point, VASP differed from our DFT code by a mean 0.7% in both 173 reaction energies (0.01 eV) and 100 removal energies (0.03 eV). Lower structures can still have been missed. A rebuilt layer's shift of levels depends on the structure that its search ended in, which all the methods share. In 76 such layers a second search moved it by a mean 22% (0.24 eV) in r²SCAN+rVV10, and by up to 2 eV, with a change of sign. It moved 78 plain overlayers' shifts by a mean 4%, and seven of those by 0.05 to 0.5 eV.", "lowest_structure_in_r²SCAN+rVV10": "Back bonds broken in the cell, besides those of the atoms that were exchanged: 1. Added atoms that lie beneath a neighbour: 0.", "reaction_energies_eV (negative is downhill)": [{"reaction": "N(surface) + 3 HF(g) → 3 F(surface) + NH₃(g)", "mean_from_the_starting_surface": {"r²SCAN+rVV10": -4.97, "RPBE": -3.73, "rev-vdW-DF2": -4.39, "HSE06": -4.35}, "methods_on_its_sign": "they agree"}, {"reaction": "N(surface) + 3/2 F₂(g) → 3 F(surface) + 1/2 N₂(g)", "mean_from_the_starting_surface": {"r²SCAN+rVV10": -12.41, "RPBE": -11.03, "rev-vdW-DF2": -11.68, "HSE06": -11.96}, "methods_on_its_sign": "they agree"}], "taking_off_an_atom": {"about": "The energy to take one atom of the surface into the gas, alone or with ligands from within 5 Å. PET-MAD-S ranked up to 12 unlike atoms that have enough within that reach, mostly with only their own and the nearest others, and DFT relaxed what the easiest of those left behind. That had no further search, so each value is an upper bound on its reaction's energy in this cell. A lone atom was taken from a modified site. Bonds and moves are net changes, since a like atom can drop into the hole. Only these products were tried.", "from_this_surface": [{"leaves_as": "SiF₄(g)", "its_unpaired_electrons_in_r²SCAN+rVV10": 0, "energy_eV": {"r²SCAN+rVV10": 3.89, "RPBE": 2.35, "rev-vdW-DF2": 3.38, "HSE06": 3.21}, "methods_on_the_sign": "they agree", "bonds_cut": {"Si–N": 2, "Si–F": 2}, "net_bonds_gained_by_the_rest": {"Si–N": 1}, "its_ligands": "It had 2 of its 4 ligands, and took 2 from other atoms.", "atoms_tried": 7, "largest_move_of_the_rest_Å": 1.14}]}, "the_modified_layer": {"about": "All in r²SCAN+rVV10, as means over each group. For the surface's own atoms, two numbers are the values before and after the modification. Bonds are judged by distance. A back bond joins two of the starting surface's atoms, other than H and terminal groups, and counts as broken once it's 25% longer or another atom has gone into it. ICOHP (more negative for a stronger covalent bond, and not a bond energy) and the bond order ICOBI come from our DFT code's own, still provisional projection, and compare only between bonds of the same elements. Bader's charges are left out where their basins are in doubt. Löwdin's depend on the projection, and show only trends.", "added_atoms": [{"atoms": "3 F, bonded to 1 Si", "height_over_those_Å": 0.97, "Bader_charge_e": -0.86, "Löwdin_charge_e": -0.46, "F–Si": {"length_Å": 1.577, "ICOHP_eV": -9.06, "ICOBI": 0.67}}], "lowest_and_highest_added_atom_over_the_starting_top_Å": [-1.15, -0.27], "mean_distance_to_the_nearest_like_added_atom_Å": {"F": 2.61}, "the_surface's_atoms": [{"atoms": "3 Si, bonded to 1 F of the added atoms", "rise_Å": 0.14, "Bader_charge_e": [3.22, 3.29], "change_of_Löwdin_charge_e": 0.15, "back_bonds_an_atom": {"before": 3.3, "kept": 2.3, "broken": 0.3, "lost_in_the_exchange": 0.7}, "kept_back_bonds": {"to": "N", "length_Å": [1.738, 1.723], "ICOHP_eV": [-7.98, -8.28], "ICOBI": [0.781, 0.79]}}], "broken_back_bonds_in_the_cell": 1}, "levels_eV": {"about": "The edges are the highest filled and lowest empty levels on the mesh, from the vacuum over the top face. The whole slab's are often states of its untreated back, so the upper half's take only levels with a third or more of their weight above about the starting slab's middle, and can jump by 1 eV or more as a level crosses that share. They are a thin slab's, which may be surface states, and aren't the bulk's ionisation energy or electron affinity.", "edges": {"r²SCAN+rVV10": {"before": {"whole_slab": [-6.5, -2.21], "upper_half": [-6.5, -2.21]}, "after": {"whole_slab": [-6.86, -2.71], "upper_half": [-6.86, -2.07]}}, "HSE06": {"before": {"whole_slab": [-7.16, -2.02], "upper_half": [-7.16, -2.02]}, "after": {"whole_slab": [-7.53, -2.7], "upper_half": [-7.53, -1.93]}}}, "rise_of_the_vacuum_level_over_the_held_atoms'_potential": {"r²SCAN+rVV10": 0.68, "RPBE": 0.65, "rev-vdW-DF2": 0.65, "HSE06": 0.7}}, "other_structures": {"others_that_r²SCAN+rVV10_relaxed_to_within_0.01_to_0.2_eV_a_cell": 0, "some_with_other_sites_or_bonds (which needn't be the next lowest)": [{"r²SCAN+rVV10_energy_above_this_one_eV_a_cell": 0.71, "added_atoms": "3 F bonded to 1 Si. Broken bonds of the surface's own: 0."}]}, "structure": {"about": "Relaxed in r²SCAN+rVV10, in Cartesian Å, and without its 54 deepest atoms.", "cell": [[10.728, 0.0, 0.0], [0.593, 10.854, 0.0], [0.0, 0.0, 28.0]], "added": ["F 0.73 1.11 10.85", "F 9.84 10.57 10.62", "F 10.80 3.47 9.96"], "others": ["F 3.10 1.95 11.10", "F 7.65 9.45 11.02", "F 5.04 0.11 10.73", "Si 2.11 1.22 10.12", "Si 8.56 10.02 9.88", "F 7.05 7.02 9.87", "F 8.25 3.02 9.73", "N 3.27 10.53 9.67", "Si 4.99 10.50 9.36", "H 8.76 5.17 9.20", "H 2.97 7.70 9.09", "N 7.39 0.48 8.98", "N 9.02 8.70 8.88", "N 5.56 9.06 8.79", "N 1.97 2.13 8.64", "Si 7.99 7.33 8.64", "Si 8.30 1.90 8.61", "Si 0.39 2.88 8.52", "H 4.98 3.81 8.51", "N 8.90 5.89 8.51", "Si 2.49 9.87 8.31", "N 4.66 1.01 8.24", "N 0.82 10.06 8.18", "N 3.03 8.14 8.17", "N 9.91 1.71 8.08", "H 1.94 5.10 7.99", "Si 10.33 8.91 7.77", "N 4.31 3.69 7.77", "Si 4.91 7.99 7.71", "Si 3.50 2.20 7.68", "Si 6.29 0.84 7.65", "N 11.06 7.35 7.59", "N 10.94 4.26 7.54", "Si 10.18 5.81 7.42", "N 7.26 2.26 7.30", "N 2.42 5.63 7.28", "N 5.10 6.27 7.28", "N 7.23 7.56 7.11", "Si 1.94 7.21 7.06", "Si 10.32 0.39 7.00"]}, "run_times": ["r²SCAN+rVV10 relaxation of the starting surface in our DFT code, with other functionals' single points, 2 runs (95 atoms): 341 to 442 s each on 16 vCPUs (AMD EPYC, Intel Xeon 6975P-C).", "r²SCAN+rVV10 relaxations of a gas in our DFT code, with other functionals' single points, 5 runs (2 to 5 atoms): 56 to 1,851 s each on 8 vCPUs (AMD EPYC).", "relaxations with the treatment undone, on the learned potential PET-MAD-S (1.6): 133 s on 16 vCPUs (AMD EPYC 9755).", "HSE06 single points in our DFT code, from r²SCAN+rVV10's states, 2 runs (95 to 97 atoms): 28 to 45 s each on one H100.", "basin hopping on the learned potentials PET-MAD-XS and PET-MAD-S (1.6), 5 runs (97 atoms): 1,032 to 1,586 s each on 16 vCPUs (AMD EPYC, Intel Xeon).", "r²SCAN+rVV10 relaxations of a coverage's candidates in our DFT code, with other functionals' single points (97 atoms): 1,047 s on 16 vCPUs (Intel Xeon 6975P-C).", "relaxations with a learned potential, and not DFT, 3 runs (97 atoms): 1 s each on one shared H100.", "r²SCAN+rVV10 relaxations of the surfaces that products leave behind, in our DFT code, with other functionals' single points (92 atoms): 430 s on 16 vCPUs (AMD EPYC 9755)."]}